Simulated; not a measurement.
{"material": "PdAs₂ on 6H-SiC(0001)", "family": "contacts to silicon carbide", "design": {"semiconductor": "6H-SiC", "face": "(0001)", "contact": "PdAs2"}, "name": "PdAs₂ on 6H-SiC(0001)", "semiconductor": "6H-SiC", "semiconductor_face": "(0001)", "contact": "PdAs2", "contact_structure": "relaxed from COD 9012346", "contact_space_group": "Pa-3", "spin": "none, so any magnetic order is left out", "terminating_element": null, "segregated_element": null, "method": "Periodic cells of alternating semiconductor and contact, each with two interfaces and its own orientation of the contact, which takes the strain. The learned potential PET-MAD chose each cell's endings and arrangement. Our DFT code then relaxed all but the semiconductor's middle in r²SCAN (PAW, 480 eV). A barrier joins r²SCAN's Fermi level to the bulk's HSE06 band edges through the electrostatic potential in that middle, with spin–orbit coupling in the valence edge. It is the named face's, and the interface energy is the mean of that face's and the opposite one's. The interface energy is against the bulk semiconductor and the strained contact, whose strain energy is the learned potential's, at the chemical potentials given, which are in the middle of any range that is left free, and against the pure element for any added atoms. That with no reservoir has each cell at the potentials that favour it least, of those that the two crystals allow. A relaxation has settled once its forces are under 0.12 eV/Å and the next step promises under 0.03 eV, or once they are under 0.35 eV/Å and two steps have gained under 0.03 eV.", "check_against_measurements": {"summary": "This method failed its comparison with measurements on such contacts. Against 8 published barriers of cleanly laid or reacted contacts on bare 6H-SiC, it was 0.39 eV off (root mean square), and 0.18 eV too high on average. Seven more, on oxygen-covered 3C-SiC, were 0.71 eV too low. Over all 15, the difference between two contacts was 0.51 eV off, which is worse than the 0.41 eV of predicting none, and had the right sign in only 12 of 23 pairs that differ by 0.2 eV or more. Most compounds, and interface energies, are unchecked. The calculated gaps are 0.11 to 0.14 eV under the measured ones in Hara's thesis (Kyoto University). So these values are this method's, and aren't known to be a real contact's.", "properties": {}}, "notes": ["on this polar face the barrier is rough, as the potential's slope in the semiconductor's middle is followed in a straight line to the face", "arsenic's chemical potential is against its layers as r²SCAN relaxed them, which lie much further apart than in grey arsenic", "every interface is clean and at 0 K; the search lets the outer 3 to 4 Å of each crystal mix, which for a reactive metal can take up most or all of the contact, as that may be only 11 Å thick", "the search is short and can miss the lowest arrangement, and the barriers have no image lowering or band bending", "the k-mesh is shifted to leave out the zone's centre, so states at a band's very edge aren't sampled; a negative barrier means that the Fermi level lies in the band, and its size is rough", "VASP supplied the band edges' small steps from the k-mesh to the true extrema, and the spin–orbit shift", "the search could add or remove outer atoms, so the element that meets the contact needn't be the one that usually ends this face"], "electron_barrier_eV": 0.66, "hole_barrier_eV": 2.25, "hse06_band_gap_eV": 2.91, "interface_energy_J_per_m2": 1.62, "interface_energy_with_no_reservoir_J_per_m2": 2.18, "values_are": "means over the cells", "cells_without_a_result": 0, "barrier_standard_error_eV": 0.19, "barrier_standard_error_is": "from the 0.27 eV by which such a contact's cells usually scatter", "chemical_potentials_against_the_elements_eV": {"Si": -0.36, "C": -0.36, "Pd": -0.52, "As": -0.26}, "cells": [{"contact_face": "(111)", "contact_strains_percent": [-4.5, -4.5], "area_angstrom2": 57.4, "formula": "C63As29Pd17Si70", "electron_barrier_eV": 0.8, "hole_barrier_eV": 2.11, "interface_energy_J_per_m2": 1.65, "rough_electron_barrier_at_the_opposite_face_eV": 1.27, "k_mesh": [4, 4, 1], "largest_force_eV_per_angstrom": 0.175, "relaxation_settled": true, "thickest_mixed_layer_angstrom": 0.0, "contact_atoms": 46, "contact_atoms_over_3.6_angstrom_from_the_semiconductors": 32, "structure_from_the_learned_potential": {"lattice_angstrom": [[-1.538, -7.993, 0.0], [6.153, -5.329, 0.0], [0.882, -0.468, 39.402]], "species": ["As", "As", "As", "As", "As", "As", "As", "Pd", "Pd", "Pd", "Pd", "Si", "Si", "Si", "Si", "Si", "Si", "Si", "C", "C", "C", "C", "C", "C", "C", "Si", "Si", "Si", "Si", "Si", "Si", "Si", "C", "C", "C", "C", "C", "C", "C", "Si", "Si", "Si", "Si", "Si", "Si", "Si", "C", "C", "C", "C", "C", "C", "C", "Si", "Si", "Si", "Si", "Si", "Si", "Si", "C", "C", "C", "C", "C", "C", "C", "Si", "Si", "Si", "Si", "Si", "Si", "Si", "C", "C", "C", "C", "C", "C", "C", "Si", "Si", "Si", "Si", "Si", "Si", "Si", "C", "C", "C", "C", "C", "C", "C", "Si", "Si", "Si", "Si", "Si", "Si", "Si", "C", "C", "C", "C", "C", "C", "C", "Si", "Si", "Si", "Si", "Si", "Si", "Si", "C", "C", "C", "C", "C", "C", "C", "Si", "Si", "Si", "Si", "Si", "Si", "Si", "C", "C", "C", "C", "C", "C", "C", "Si", "Si", "Si", "Si", "Si", "Si", "Si", "As", "As", "As", "As", "As", "Pd", "As", "Pd", "Pd", "Pd", "As", "Pd", "As", "As", "As", "As", "As", "As", "As", "Pd", "Pd", "Pd", "Pd", "As", "As", "As", "As", "As", "As", "As", "As", "Pd", "Pd", "Pd", "Pd"], "cartesian_positions_angstrom": [[0.011, -5.338, -16.65], [1.156, -2.327, -16.048], [2.037, -7.84, -16.047], [2.972, -11.177, -16.049], [2.982, -4.827, -15.175], [-1.05, -8.178, -15.174], [4.228, -8.337, -15.178], [4.618, -6.225, -13.736], [3.319, -10.279, -13.685], [1.081, -7.976, -13.684], [1.761, -3.07, -13.685], [2.748, -6.772, -12.348], [3.53, -12.324, -12.348], [-0.121, -2.234, -12.348], [1.542, -9.769, -12.274], [1.392, -4.762, -12.155], [4.966, -9.738, -12.155], [-0.207, -6.817, -12.156], [4.644, -4.418, -10.457], [3.042, -7.092, -10.457], [0.006, -1.815, -10.458], [1.538, -9.77, -10.416], [4.631, -9.776, -10.312], [-0.004, -7.088, -10.313], [1.525, -4.453, -10.312], [4.615, -6.218, -9.853], [3.079, -8.863, -9.795], [3.091, -3.566, -9.795], [-0.018, -8.89, -9.796], [4.609, -11.542, -9.699], [1.537, -6.225, -9.7], [0.006, -3.552, -9.699], [4.614, -6.218, -7.929], [-0.006, -8.894, -7.896], [3.068, -8.872, -7.895], [3.088, -3.552, -7.895], [4.608, -11.548, -7.834], [1.542, -6.222, -7.834], [0.001, -3.548, -7.834], [3.088, -5.328, -7.246], [4.607, -7.985, -7.246], [6.148, -5.341, -7.246], [1.531, -8.001, -7.236], [3.073, -10.65, -7.235], [1.546, -2.667, -7.235], [-0.001, -5.33, -7.211], [3.074, -10.653, -5.345], [1.534, -7.998, -5.346], [-0.001, -5.329, -5.331], [4.608, -7.989, -5.351], [3.082, -5.327, -5.351], [1.543, -2.666, -5.345], [-0.003, -0.007, -5.351], [3.078, -3.552, -4.717], [-0.002, -8.884, -4.717], [4.612, -11.549, -4.719], [3.074, -8.88, -4.717], [1.541, -6.218, -4.719], [-0.002, -3.549, -4.719], [4.614, -6.217, -4.717], [3.077, -3.553, -2.831], [0.0, -8.882, -2.831], [4.615, -11.546, -2.831], [3.077, -8.882, -2.831], [1.538, -6.217, -2.831], [0.0, -3.553, -2.831], [4.615, -6.217, -2.831], [1.538, -4.441, -2.204], [0.0, -1.776, -2.204], [4.615, -4.441, -2.204], [1.538, -9.77, -2.204], [0.0, -7.105, -2.204], [4.615, -9.77, -2.204], [3.077, -7.105, -2.204], [1.538, -4.441, -0.317], [0.0, -1.776, -0.317], [4.615, -4.441, -0.317], [1.538, -9.77, -0.317], [0.0, -7.105, -0.317], [4.615, -9.77, -0.317], [3.077, -7.105, -0.317], [3.077, -10.658, 0.314], [1.538, -7.993, 0.314], [0.0, -5.329, 0.314], [4.615, -7.993, 0.314], [3.077, -5.329, 0.314], [1.538, -2.664, 0.314], [0.0, 0.0, 0.314], [3.077, -10.658, 2.206], [1.538, -7.993, 2.206], [0.0, -5.329, 2.206], [4.615, -7.993, 2.206], [3.077, -5.329, 2.206], [1.538, -2.664, 2.206], [0.0, 0.0, 2.206], [1.538, -4.441, 2.831], [0.0, -1.776, 2.831], [4.615, -4.441, 2.831], [1.538, -9.77, 2.831], [0.0, -7.105, 2.831], [4.615, -9.77, 2.831], [3.077, -7.105, 2.831], [1.537, -4.442, 4.728], [0.004, -1.775, 4.724], [4.614, -4.442, 4.725], [1.541, -9.769, 4.726], [-0.002, -7.106, 4.724], [4.613, -9.768, 4.727], [3.076, -7.106, 4.725], [3.076, -3.551, 5.343], [0.006, -8.88, 5.344], [4.613, -11.545, 5.342], [3.076, -8.88, 5.351], [1.535, -6.223, 5.343], [-0.002, -3.55, 5.343], [4.617, -6.221, 5.338], [4.617, -6.221, 7.233], [-0.004, -3.547, 7.24], [3.073, -3.547, 7.243], [4.612, -11.544, 7.243], [0.011, -8.879, 7.247], [1.535, -6.227, 7.246], [3.078, -8.879, 7.264], [0.004, -0.006, 7.839], [3.076, -5.33, 7.829], [0.0, -5.32, 7.847], [1.529, -2.66, 7.861], [3.074, -10.656, 7.867], [4.618, -7.99, 7.879], [1.544, -7.999, 7.892], [0.005, -0.014, 9.739], [3.063, -5.33, 9.72], [-0.004, -5.312, 9.75], [1.522, -2.655, 9.766], [3.078, -10.663, 9.795], [4.619, -7.974, 9.802], [1.55, -8.008, 9.862], [4.633, -11.563, 10.316], [4.599, -6.178, 10.359], [3.052, -3.559, 10.34], [1.534, -6.197, 10.354], [-0.019, -8.896, 10.421], [3.123, -8.899, 10.473], [-0.002, -3.545, 10.461], [4.809, -11.986, 12.63], [4.426, -5.597, 12.696], [1.387, -5.87, 12.735], [2.804, -3.662, 12.683], [-0.127, -8.872, 12.881], [0.135, -3.604, 12.808], [3.731, -8.841, 12.862], [1.838, -8.04, 14.49], [5.62, -6.771, 14.566], [4.561, -10.656, 14.654], [2.142, -10.355, 15.255], [1.198, -5.128, 15.145], [0.975, -2.746, 15.967], [3.689, -7.383, 16.007], [4.386, -12.721, 16.013], [0.51, -7.783, 16.704], [-0.644, -4.458, 16.795], [2.884, -5.296, 16.896], [2.425, -10.23, 17.69], [1.65, -1.818, 18.285], [4.756, -4.475, 18.305], [3.976, -8.458, 18.314], [0.895, -5.848, 18.269], [5.519, -6.693, 18.94], [2.386, -7.16, 19.732], [-1.022, -6.433, 19.721], [1.297, -3.855, 19.702], [3.522, -4.251, 20.498], [0.902, -8.875, 20.494], [4.384, -9.627, 20.508], [5.508, -6.694, 21.377], [3.163, -6.252, 21.953], [0.144, -3.62, 21.954], [-0.633, -7.548, 21.959], [2.424, -10.246, 21.879]]}, "structure_relaxed_in_r2scan": {"lattice_angstrom": [[-1.538, -7.993, 0.0], [6.153, -5.329, 0.0], [1.048, -0.625, 39.442]], "species": ["As", "As", "As", "As", "As", "As", "As", "Pd", "Pd", "Pd", "Pd", "Si", "Si", "Si", "Si", "Si", "Si", "Si", "C", "C", "C", "C", "C", "C", "C", "Si", "Si", "Si", "Si", "Si", "Si", "Si", "C", "C", "C", "C", "C", "C", "C", "Si", "Si", "Si", "Si", "Si", "Si", "Si", "C", "C", "C", "C", "C", "C", "C", "Si", "Si", "Si", "Si", "Si", "Si", "Si", "C", "C", "C", "C", "C", "C", "C", "Si", "Si", "Si", "Si", "Si", "Si", "Si", "C", "C", "C", "C", "C", "C", "C", "Si", "Si", "Si", "Si", "Si", "Si", "Si", "C", "C", "C", "C", "C", "C", "C", "Si", "Si", "Si", "Si", "Si", "Si", "Si", "C", "C", "C", "C", "C", "C", "C", "Si", "Si", "Si", "Si", "Si", "Si", "Si", "C", "C", "C", "C", "C", "C", "C", "Si", "Si", "Si", "Si", "Si", "Si", "Si", "C", "C", "C", "C", "C", "C", "C", "Si", "Si", "Si", "Si", "Si", "Si", "Si", "As", "As", "As", "As", "As", "Pd", "As", "Pd", "Pd", "Pd", "As", "Pd", "As", "As", "As", "As", "As", "As", "As", "Pd", "Pd", "Pd", "Pd", "As", "As", "As", "As", "As", "As", "As", "As", "Pd", "Pd", "Pd", "Pd"], "cartesian_positions_angstrom": [[0.03, -5.286, -16.43], [1.186, -2.207, -16.022], [2.105, -7.862, -16.032], [2.909, -11.17, -16.035], [2.954, -4.839, -15.157], [-1.054, -8.09, -15.147], [4.304, -8.32, -15.178], [4.626, -6.201, -13.726], [3.349, -10.268, -13.698], [1.091, -7.927, -13.698], [1.724, -3.085, -13.701], [2.788, -6.798, -12.337], [3.5, -12.312, -12.339], [-0.117, -2.193, -12.337], [1.533, -9.762, -12.316], [1.396, -4.776, -12.148], [4.966, -9.707, -12.143], [-0.227, -6.837, -12.146], [4.645, -4.413, -10.442], [3.042, -7.09, -10.438], [0.007, -1.814, -10.438], [1.538, -9.768, -10.442], [4.639, -9.774, -10.298], [-0.009, -7.084, -10.3], [1.523, -4.459, -10.301], [4.617, -6.215, -9.846], [3.077, -8.866, -9.803], [3.089, -3.56, -9.806], [-0.014, -8.888, -9.802], [4.608, -11.54, -9.691], [1.537, -6.225, -9.693], [0.008, -3.55, -9.691], [4.615, -6.217, -7.92], [-0.004, -8.894, -7.894], [3.067, -8.871, -7.894], [3.087, -3.549, -7.896], [4.608, -11.547, -7.825], [1.543, -6.222, -7.827], [0.003, -3.547, -7.826], [3.088, -5.324, -7.25], [4.606, -7.986, -7.249], [6.151, -5.341, -7.249], [1.53, -8.003, -7.24], [3.071, -10.646, -7.241], [1.55, -2.666, -7.239], [-0.0, -5.33, -7.213], [3.076, -10.652, -5.346], [1.533, -7.996, -5.345], [-0.001, -5.329, -5.329], [4.607, -7.989, -5.349], [3.084, -5.326, -5.35], [1.544, -2.668, -5.344], [-0.001, -0.008, -5.35], [3.081, -3.551, -4.72], [-0.001, -8.886, -4.72], [4.612, -11.55, -4.722], [3.072, -8.879, -4.72], [1.543, -6.217, -4.722], [-0.002, -3.549, -4.722], [4.615, -6.218, -4.72], [3.077, -3.553, -2.831], [0.0, -8.882, -2.831], [4.615, -11.546, -2.831], [3.077, -8.882, -2.831], [1.538, -6.217, -2.831], [0.0, -3.553, -2.831], [4.615, -6.217, -2.831], [1.538, -4.441, -2.204], [0.0, -1.776, -2.204], [4.615, -4.441, -2.204], [1.538, -9.77, -2.204], [0.0, -7.105, -2.204], [4.615, -9.77, -2.204], [3.077, -7.105, -2.204], [1.538, -4.441, -0.317], [0.0, -1.776, -0.317], [4.615, -4.441, -0.317], [1.538, -9.77, -0.317], [0.0, -7.105, -0.317], [4.615, -9.77, -0.317], [3.077, -7.105, -0.317], [3.077, -10.658, 0.314], [1.538, -7.993, 0.314], [0.0, -5.329, 0.314], [4.615, -7.993, 0.314], [3.077, -5.329, 0.314], [1.538, -2.664, 0.314], [0.0, 0.0, 0.314], [3.077, -10.658, 2.206], [1.538, -7.993, 2.206], [0.0, -5.329, 2.206], [4.615, -7.993, 2.206], [3.077, -5.329, 2.206], [1.538, -2.664, 2.206], [0.0, 0.0, 2.206], [1.538, -4.441, 2.831], [0.0, -1.776, 2.831], [4.615, -4.441, 2.831], [1.538, -9.77, 2.831], [0.0, -7.105, 2.831], [4.615, -9.77, 2.831], [3.077, -7.105, 2.831], [1.543, -4.444, 4.722], [0.0, -1.778, 4.721], [4.614, -4.446, 4.721], [1.539, -9.771, 4.722], [-0.0, -7.107, 4.723], [4.613, -9.771, 4.722], [3.078, -7.11, 4.721], [3.079, -3.554, 5.349], [0.001, -8.883, 5.345], [4.611, -11.548, 5.347], [3.075, -8.885, 5.353], [1.541, -6.223, 5.346], [0.001, -3.556, 5.34], [4.614, -6.221, 5.348], [4.615, -6.217, 7.239], [0.003, -3.557, 7.224], [3.075, -3.557, 7.244], [4.609, -11.552, 7.242], [0.004, -8.88, 7.236], [1.539, -6.228, 7.24], [3.076, -8.886, 7.25], [0.005, -0.009, 7.868], [3.072, -5.334, 7.869], [-0.0, -5.332, 7.85], [1.532, -2.663, 7.858], [3.072, -10.661, 7.879], [4.624, -7.996, 7.86], [1.54, -8.003, 7.883], [0.009, -0.008, 9.771], [3.066, -5.335, 9.777], [-0.007, -5.335, 9.735], [1.528, -2.662, 9.742], [3.068, -10.655, 9.805], [4.637, -7.992, 9.746], [1.541, -8.014, 9.818], [4.62, -11.546, 10.361], [4.62, -6.22, 10.386], [3.038, -3.552, 10.394], [1.517, -6.222, 10.366], [-0.006, -8.912, 10.425], [3.12, -8.866, 10.417], [0.01, -3.567, 10.423], [4.761, -11.912, 12.682], [4.256, -6.114, 12.741], [1.026, -6.246, 12.757], [2.67, -3.542, 12.761], [0.077, -9.188, 12.889], [0.093, -3.805, 12.764], [3.73, -8.568, 12.754], [1.921, -8.084, 14.573], [5.86, -6.877, 14.551], [4.842, -10.662, 14.834], [2.42, -10.34, 15.321], [1.628, -5.049, 14.846], [1.186, -2.872, 16.017], [3.878, -7.411, 16.03], [4.542, -12.805, 16.057], [0.631, -7.866, 16.792], [-0.38, -4.496, 16.929], [2.998, -5.368, 16.908], [2.638, -10.308, 17.744], [1.865, -1.915, 18.351], [4.95, -4.571, 18.331], [4.172, -8.53, 18.367], [1.077, -5.948, 18.351], [5.716, -6.779, 19.007], [2.549, -7.278, 19.813], [-0.827, -6.53, 19.805], [1.502, -3.967, 19.787], [3.718, -4.392, 20.543], [1.08, -8.985, 20.568], [4.571, -9.735, 20.563], [5.693, -6.793, 21.431], [3.324, -6.403, 22.027], [0.357, -3.724, 22.029], [-0.468, -7.634, 22.059], [2.603, -10.379, 21.922]]}}, {"contact_face": "(111)", "contact_strains_percent": [-4.5, -4.5], "area_angstrom2": 57.4, "formula": "C56As31Pd19Si63", "electron_barrier_eV": 0.52, "hole_barrier_eV": 2.39, "interface_energy_J_per_m2": 1.58, "rough_electron_barrier_at_the_opposite_face_eV": 0.9, "k_mesh": [4, 4, 1], "largest_force_eV_per_angstrom": 0.212, "relaxation_settled": true, "thickest_mixed_layer_angstrom": 0.0, "contact_atoms": 50, "contact_atoms_over_3.6_angstrom_from_the_semiconductors": 35, "structure_from_the_learned_potential": {"lattice_angstrom": [[-1.538, 7.993, 0.0], [-6.153, -5.329, 0.0], [-1.594, -0.926, 37.592]], "species": ["As", "As", "As", "As", "As", "As", "As", "As", "Pd", "Pd", "Pd", "Pd", "Pd", "Pd", "Si", "Si", "Si", "Si", "Si", "Si", "Si", "C", "C", "C", "C", "C", "C", "C", "Si", "Si", "Si", "Si", "Si", "Si", "Si", "C", "C", "C", "C", "C", "C", "C", "Si", "Si", "Si", "Si", "Si", "Si", "Si", "C", "C", "C", "C", "C", "C", "C", "Si", "Si", "Si", "Si", "Si", "Si", "Si", "C", "C", "C", "C", "C", "C", "C", "Si", "Si", "Si", "Si", "Si", "Si", "Si", "C", "C", "C", "C", "C", "C", "C", "Si", "Si", "Si", "Si", "Si", "Si", "Si", "C", "C", "C", "C", "C", "C", "C", "Si", "Si", "Si", "Si", "Si", "Si", "Si", "C", "C", "C", "C", "C", "C", "C", "Si", "Si", "Si", "Si", "Si", "Si", "Si", "C", "C", "C", "C", "C", "C", "C", "Si", "Si", "Si", "Si", "Si", "Si", "Si", "As", "As", "As", "As", "Pd", "As", "As", "Pd", "Pd", "Pd", "Pd", "As", "As", "As", "As", "As", "As", "As", "As", "As", "Pd", "Pd", "Pd", "Pd", "As", "As", "As", "As", "As", "As", "As", "As", "Pd", "Pd", "Pd", "Pd"], "cartesian_positions_angstrom": [[-6.2, 1.764, -14.948], [-6.065, -1.415, -13.98], [-3.378, 3.295, -13.956], [-1.12, 0.735, -13.881], [-3.497, 0.8, -13.406], [-2.824, 5.804, -13.191], [-4.411, -2.991, -13.039], [-6.636, 1.044, -12.644], [-2.834, -1.594, -11.368], [-6.408, -1.576, -11.326], [-6.22, 3.174, -11.197], [-1.374, 0.934, -11.152], [-3.17, 3.674, -11.166], [-4.642, 0.762, -11.082], [-5.929, -3.382, -9.758], [-4.861, 4.592, -9.773], [-3.033, 1.8, -9.787], [-1.237, -0.989, -9.741], [-4.617, -1.2, -9.743], [-1.623, 4.76, -9.714], [-6.374, 1.501, -9.634], [-3.072, 1.783, -7.914], [-6.143, -3.546, -7.877], [-4.625, 4.45, -7.884], [-1.532, -0.88, -7.876], [-4.619, -0.904, -7.868], [-1.55, 4.446, -7.857], [-6.155, 1.759, -7.815], [-3.079, -0.001, -7.269], [-4.613, 2.67, -7.259], [-1.534, 2.666, -7.257], [-3.088, 5.334, -7.232], [-6.154, -5.32, -7.224], [-6.154, -0.02, -7.209], [-4.614, -2.667, -7.203], [-4.615, -2.667, -5.328], [-6.152, -0.008, -5.332], [-3.08, 0.002, -5.368], [-4.612, 2.667, -5.363], [-0.003, 0.005, -5.341], [-1.539, 2.664, -5.362], [-3.083, 5.33, -5.344], [-6.157, -3.551, -4.71], [-1.542, 4.438, -4.714], [-4.612, -0.889, -4.711], [-6.152, 1.777, -4.718], [-1.542, -0.885, -4.717], [-3.076, 1.776, -4.723], [-4.615, 4.438, -4.711], [-6.153, -3.553, -2.831], [-1.538, 4.441, -2.831], [-4.615, -0.888, -2.831], [-6.153, 1.776, -2.831], [-1.538, -0.888, -2.831], [-3.077, 1.776, -2.831], [-4.615, 4.441, -2.831], [-1.538, 0.888, -2.204], [-3.077, 3.553, -2.204], [-6.153, -1.776, -2.204], [-1.538, 6.217, -2.204], [-3.077, -1.776, -2.204], [-4.615, 0.888, -2.204], [-6.153, 3.553, -2.204], [-1.538, 0.888, -0.317], [-3.077, 3.553, -0.317], [-6.153, -1.776, -0.317], [-1.538, 6.217, -0.317], [-3.077, -1.776, -0.317], [-4.615, 0.888, -0.317], [-6.153, 3.553, -0.317], [-4.615, -2.664, 0.314], [-6.153, 0.0, 0.314], [-3.077, 0.0, 0.314], [-4.615, 2.664, 0.314], [0.0, 0.0, 0.314], [-1.538, 2.664, 0.314], [-3.077, 5.329, 0.314], [-4.615, -2.664, 2.206], [-6.153, 0.0, 2.206], [-3.077, 0.0, 2.206], [-4.615, 2.664, 2.206], [0.0, 0.0, 2.206], [-1.538, 2.664, 2.206], [-3.077, 5.329, 2.206], [-1.538, 0.888, 2.831], [-3.077, 3.553, 2.831], [-6.153, -1.776, 2.831], [-1.538, 6.217, 2.831], [-3.077, -1.776, 2.831], [-4.615, 0.888, 2.831], [-6.153, 3.553, 2.831], [-1.536, 0.89, 4.724], [-3.077, 3.552, 4.728], [-6.149, -1.774, 4.725], [-1.541, 6.219, 4.726], [-3.077, -1.775, 4.726], [-4.613, 0.887, 4.725], [-6.152, 3.552, 4.721], [-6.148, -3.55, 5.339], [-1.536, 4.441, 5.34], [-4.611, -0.888, 5.351], [-6.152, 1.775, 5.338], [-1.543, -0.885, 5.345], [-3.076, 1.772, 5.345], [-4.618, 4.442, 5.343], [-6.15, 1.779, 7.235], [-1.534, 4.441, 7.238], [-6.142, -3.546, 7.238], [-3.076, 1.769, 7.243], [-4.624, 4.444, 7.246], [-1.545, -0.883, 7.25], [-4.61, -0.886, 7.264], [-3.081, 5.326, 7.836], [-7.69, 2.671, 7.837], [-1.537, 2.654, 7.843], [-6.147, 0.007, 7.851], [-4.606, 2.665, 7.855], [-4.617, -2.657, 7.888], [-3.081, 0.005, 7.897], [-3.081, 5.314, 9.738], [-1.534, 2.645, 9.732], [-0.004, 0.009, 9.738], [-4.601, 2.668, 9.751], [-6.149, 0.019, 9.772], [-3.085, 0.002, 9.852], [-4.628, -2.649, 9.843], [-1.532, 4.418, 10.282], [-6.146, 1.809, 10.331], [-1.516, -0.907, 10.341], [-4.609, 4.435, 10.392], [-6.181, -3.563, 10.402], [-4.642, -0.862, 10.479], [-3.068, 1.804, 10.484], [-1.348, 4.302, 12.637], [-6.276, 2.335, 12.647], [-2.824, 6.498, 12.644], [-4.502, 4.247, 12.787], [-2.861, 2.193, 12.794], [-6.437, -3.764, 12.852], [-5.034, -0.638, 12.951], [-4.719, -2.654, 14.498], [-1.731, 0.062, 14.592], [-5.459, 1.318, 14.769], [-2.392, 3.991, 14.934], [-3.184, 1.777, 15.412], [-1.655, 6.299, 15.177], [-6.527, -2.05, 16.159], [-5.843, 3.408, 16.101], [-3.22, -1.362, 16.058], [-3.257, 4.951, 17.036], [-5.806, 0.114, 16.997], [-0.392, 0.214, 16.919], [-3.141, 1.761, 17.859], [-4.727, 3.516, 18.442], [-1.589, 6.202, 18.454], [-3.874, -0.477, 18.427], [-0.829, 2.216, 18.447], [-4.688, -2.684, 19.055], [-1.943, -1.069, 19.876], [-1.286, 4.2, 19.861], [-6.191, 2.144, 19.909], [-4.648, 0.461, 20.666], [-1.189, 1.063, 20.694], [-3.512, 3.758, 20.658], [-4.713, -2.703, 21.492], [-6.216, -0.918, 22.048], [-3.081, 1.791, 22.112], [-6.94, 3.069, 22.189], [-3.973, 5.777, 22.051]]}, "structure_relaxed_in_r2scan": {"lattice_angstrom": [[-1.538, 7.993, 0.0], [-6.153, -5.329, 0.0], [-1.485, -1.261, 37.705]], "species": ["As", "As", "As", "As", "As", "As", "As", "As", "Pd", "Pd", "Pd", "Pd", "Pd", "Pd", "Si", "Si", "Si", "Si", "Si", "Si", "Si", "C", "C", "C", "C", "C", "C", "C", "Si", "Si", "Si", "Si", "Si", "Si", "Si", "C", "C", "C", "C", "C", "C", "C", "Si", "Si", "Si", "Si", "Si", "Si", "Si", "C", "C", "C", "C", "C", "C", "C", "Si", "Si", "Si", "Si", "Si", "Si", "Si", "C", "C", "C", "C", "C", "C", "C", "Si", "Si", "Si", "Si", "Si", "Si", "Si", "C", "C", "C", "C", "C", "C", "C", "Si", "Si", "Si", "Si", "Si", "Si", "Si", "C", "C", "C", "C", "C", "C", "C", "Si", "Si", "Si", "Si", "Si", "Si", "Si", "C", "C", "C", "C", "C", "C", "C", "Si", "Si", "Si", "Si", "Si", "Si", "Si", "C", "C", "C", "C", "C", "C", "C", "Si", "Si", "Si", "Si", "Si", "Si", "Si", "As", "As", "As", "As", "Pd", "As", "As", "Pd", "Pd", "Pd", "Pd", "As", "As", "As", "As", "As", "As", "As", "As", "As", "Pd", "Pd", "Pd", "Pd", "As", "As", "As", "As", "As", "As", "As", "As", "Pd", "Pd", "Pd", "Pd"], "cartesian_positions_angstrom": [[-6.176, 1.844, -14.978], [-6.077, -1.366, -14.002], [-3.357, 3.356, -13.87], [-1.171, 0.71, -13.817], [-3.547, 0.891, -13.494], [-2.825, 6.077, -13.241], [-4.327, -2.887, -13.027], [-6.602, 0.955, -12.741], [-2.781, -1.575, -11.301], [-6.41, -1.637, -11.291], [-6.146, 3.178, -11.242], [-1.37, 1.013, -11.154], [-3.199, 3.72, -11.13], [-4.68, 0.723, -11.087], [-5.879, -3.416, -9.748], [-4.876, 4.61, -9.738], [-3.072, 1.809, -9.808], [-1.204, -0.851, -9.73], [-4.614, -1.221, -9.734], [-1.598, 4.704, -9.72], [-6.434, 1.5, -9.662], [-3.078, 1.786, -7.923], [-6.136, -3.55, -7.864], [-4.627, 4.454, -7.858], [-1.525, -0.872, -7.866], [-4.621, -0.908, -7.859], [-1.548, 4.445, -7.854], [-6.168, 1.758, -7.825], [-3.083, 0.003, -7.278], [-4.619, 2.667, -7.27], [-1.534, 2.661, -7.266], [-3.088, 5.337, -7.233], [-6.152, -5.318, -7.21], [-6.15, -0.015, -7.214], [-4.614, -2.666, -7.19], [-4.616, -2.666, -5.313], [-6.153, -0.008, -5.328], [-3.08, 0.002, -5.365], [-4.614, 2.663, -5.36], [-0.002, 0.003, -5.325], [-1.543, 2.66, -5.357], [-3.079, 5.332, -5.341], [-6.158, -3.551, -4.714], [-1.542, 4.437, -4.722], [-4.612, -0.887, -4.715], [-6.152, 1.775, -4.721], [-1.544, -0.885, -4.722], [-3.08, 1.774, -4.73], [-4.613, 4.436, -4.718], [-6.153, -3.553, -2.831], [-1.538, 4.441, -2.831], [-4.615, -0.888, -2.831], [-6.153, 1.776, -2.831], [-1.538, -0.888, -2.831], [-3.077, 1.776, -2.831], [-4.615, 4.441, -2.831], [-1.538, 0.888, -2.204], [-3.077, 3.553, -2.204], [-6.153, -1.776, -2.204], [-1.538, 6.217, -2.204], [-3.077, -1.776, -2.204], [-4.615, 0.888, -2.204], [-6.153, 3.553, -2.204], [-1.538, 0.888, -0.317], [-3.077, 3.553, -0.317], [-6.153, -1.776, -0.317], [-1.538, 6.217, -0.317], [-3.077, -1.776, -0.317], [-4.615, 0.888, -0.317], [-6.153, 3.553, -0.317], [-4.615, -2.664, 0.314], [-6.153, 0.0, 0.314], [-3.077, 0.0, 0.314], [-4.615, 2.664, 0.314], [0.0, 0.0, 0.314], [-1.538, 2.664, 0.314], [-3.077, 5.329, 0.314], [-4.615, -2.664, 2.206], [-6.153, 0.0, 2.206], [-3.077, 0.0, 2.206], [-4.615, 2.664, 2.206], [0.0, 0.0, 2.206], [-1.538, 2.664, 2.206], [-3.077, 5.329, 2.206], [-1.538, 0.888, 2.831], [-3.077, 3.553, 2.831], [-6.153, -1.776, 2.831], [-1.538, 6.217, 2.831], [-3.077, -1.776, 2.831], [-4.615, 0.888, 2.831], [-6.153, 3.553, 2.831], [-1.539, 0.889, 4.72], [-3.073, 3.56, 4.721], [-6.166, -1.778, 4.721], [-1.535, 6.218, 4.72], [-3.078, -1.776, 4.723], [-4.617, 0.886, 4.717], [-6.15, 3.546, 4.721], [-6.149, -3.557, 5.338], [-1.54, 4.446, 5.356], [-4.624, -0.891, 5.335], [-6.15, 1.772, 5.347], [-1.538, -0.889, 5.342], [-3.077, 1.779, 5.332], [-4.615, 4.443, 5.343], [-6.146, 1.772, 7.234], [-1.541, 4.438, 7.254], [-6.149, -3.567, 7.23], [-3.066, 1.782, 7.214], [-4.613, 4.457, 7.234], [-1.551, -0.888, 7.235], [-4.623, -0.899, 7.225], [-3.075, 5.335, 7.881], [-7.693, 2.649, 7.855], [-1.527, 2.652, 7.867], [-6.149, -0.004, 7.867], [-4.602, 2.674, 7.838], [-4.62, -2.666, 7.875], [-3.098, 0.006, 7.85], [-3.07, 5.347, 9.813], [-1.523, 2.644, 9.762], [0.002, -0.024, 9.751], [-4.601, 2.688, 9.71], [-6.152, 0.002, 9.782], [-3.119, 0.009, 9.74], [-4.629, -2.664, 9.789], [-1.532, 4.421, 10.366], [-6.118, 1.795, 10.332], [-1.571, -0.845, 10.372], [-4.619, 4.444, 10.396], [-6.144, -3.592, 10.399], [-4.631, -0.891, 10.447], [-3.084, 1.789, 10.412], [-1.182, 4.012, 12.686], [-5.861, 2.258, 12.671], [-3.599, 7.838, 12.632], [-4.438, 4.268, 12.759], [-3.109, 2.096, 12.707], [-6.131, -4.049, 12.799], [-4.837, -0.908, 12.941], [-4.549, -2.907, 14.663], [-1.493, -0.353, 15.021], [-5.378, 0.996, 14.858], [-2.265, 3.649, 15.026], [-3.063, 1.423, 15.496], [-1.553, 5.849, 14.271], [-6.403, -2.339, 16.256], [-5.745, 3.084, 16.221], [-3.089, -1.698, 16.278], [-3.08, 4.633, 17.11], [-5.752, -0.158, 17.062], [-0.237, -0.082, 17.122], [-3.036, 1.472, 17.92], [-4.6, 3.235, 18.529], [-1.478, 5.894, 18.54], [-3.794, -0.749, 18.528], [-0.71, 1.911, 18.525], [-4.571, -2.976, 19.144], [-1.822, -1.313, 19.946], [-1.192, 3.884, 19.965], [-6.087, 1.854, 20.02], [-4.563, 0.186, 20.778], [-1.084, 0.805, 20.815], [-3.409, 3.457, 20.761], [-4.585, -2.986, 21.557], [-6.121, -1.215, 22.132], [-3.003, 1.483, 22.238], [-6.807, 2.816, 22.312], [-3.841, 5.519, 22.087]]}}], "notes_on_the_results": {"notes": ["the search could add or remove atoms at the chemical potentials given, as if from a reservoir, and the interface energy includes what that gained; had the two crystals been their only source, with pure elements left over, the same cells would give 2.18 J/m², or less if those elements reacted in turn"]}, "run_times": ["structure search with the learned potential PET-MAD, 2 runs (169 to 179 atoms): 1,174 to 1,191 s each on 16 vCPUs (AMD EPYC).", "r²SCAN relaxation in our DFT code, 2 runs (169 to 179 atoms): 468 to 786 s each on 16 vCPUs (AMD EPYC).", "r²SCAN single point in our DFT code (179 atoms): 589 s on 16 vCPUs (AMD EPYC).", "r²SCAN single point in our DFT code (169 atoms): 186 s on 16 vCPUs (AMD EPYC)."]}